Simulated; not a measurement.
{"formula": "EuOsSi", "space_group": "P4/nmm", "property": "band gap", "method": {"name": "HSE06, without phonons or spin–orbit coupling", "program": "dft", "known_error": "In our tests HSE06 closed several narrow gaps, of up to 0.3 eV, and an optical one of 0.75 eV. A zero can also be false where the real crystal has a lower symmetry."}, "notes": ["The remaining notes are on the crystal's structure and ground state.", "r²SCAN puts Eu's filled 4f levels too high, which narrows the gap of a compound of divalent Eu or closes it, and its volume can be 5% too small.", "r²SCAN can choose the wrong magnetic order in a metal."], "values": {"band_gap_eV": 0.0}, "structure": {"origin_choice": 2, "cell": {"a": 4.237, "c": 7.018}, "sites": [["Eu", "2c", 0.25, 0.25, 0.3263], ["Os", "2a", 0.75, 0.25, 0], ["Si", "2c", 0.25, 0.25, 0.8354]], "relaxed_in": "r²SCAN", "starting_structure": "a calculated one, made by putting other elements into a structure from the Materials Project or the Crystallography Open Database and relaxing it with the learned potential PET-OMat"}, "ground_state": {"method": "r²SCAN", "program": "dft", "energy_above_hull_meV_per_atom": 0, "band_gap_eV": 0.0, "band_gap_with_spin_orbit_eV": 0.0, "magnetic_order": "ferromagnetic"}, "notes_on_the_results": {"notes": ["It isn't counted as a half-metal in HSE06: the minority spin has a gap of 0.06 eV, but the Fermi level lies at or beyond its lower edge."]}, "run_times": {"this_property": ["HSE06 single point with band energies, 2 runs (6 atoms, 128 k-points, bands at 8 k-points, spin-polarised): 21 to 56 s each on 16 vCPUs.", "PBEsol+U single point, 2 runs (6 atoms, 18 k-points, spin-polarised): 7 s each on 4 vCPUs (Intel Xeon).", "PBEsol+U search for the lowest filling of the orbitals (6 atoms, 18 k-points, spin-polarised, light settings): 10 s on 4 vCPUs (Intel Xeon).", "Together these used 22 vCPU-minutes."]}}